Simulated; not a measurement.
{"formula": "CdInIO6", "space_group": "P-31c", "property": "relaxed structure and formation energy", "method": {"name": "r²SCAN", "program": "our DFT code", "known_error": "On oxides and halides in our tests, it missed measured formation enthalpies by 0.07 eV per atom and volumes by 1% on average. Its competing phases and elements may have used any of our builds. Put on one zero, their energies agreed within 0.13 meV per atom in nine of ten, but about one magnetic run in fifty ended in another state."}, "notes": ["A learned potential took the relaxation's first steps, and DFT finished it. No distortion of lower symmetry was looked for, except any that an order of spins or orbitals brings, so the crystal may be unstable against one.", "The values with spin–orbit coupling rest on a further run, with no atom moved. All the others leave it out. In our tests on six compounds, our DFT code and VASP differed by 0.01 eV per atom on average in the coupling's effect on the formation energy.", "The hull is built from a list of measured and predicted phases of these elements, in the same method. Most of those were relaxed by a learned potential and then loosely by DFT, which in a few left the potential's cell as it was.", "Our list of phases has no other structure of this formula, so none was compared.", "The gap of an oxide of Zn, Cd, In or tetravalent Sn in r²SCAN is often half the real one."], "structure": {"cell": {"a": 5.37, "c": 9.372}, "sites": [["Cd", "2b", 0, 0, 0], ["In", "2c", "1/3", "2/3", 0.25], ["I", "2d", "2/3", "1/3", 0.25], ["O", "12i", 0.038, 0.3817, 0.6361]], "relaxed_in": "r²SCAN", "before_relaxation": {"source": "a calculated one from the Alexandria database", "space_group": "P-31c", "cell": {"a": 5.44, "c": 9.555}, "sites": [["Cd", "2b", 0, 0, 0], ["In", "2c", "1/3", "2/3", 0.25], ["I", "2d", "2/3", "1/3", 0.25], ["O", "12i", 0.0375, 0.3826, 0.6363]]}}, "values": {"formation_energy_eV_per_atom": -0.989, "energy_above_hull_meV_per_atom": 0, "cohesive_energy_eV_per_atom": 3.41, "band_gap_eV": 1.75, "gap_is_direct": false, "least_direct_gap_eV": 1.94, "density_g_per_cm3": 6.39, "volume_Å3_per_atom": 13.0, "magnetic_order": "none", "formation_energy_with_spin_orbit_eV_per_atom": -0.977, "band_gap_with_spin_orbit_eV": 1.76, "least_direct_gap_with_spin_orbit_eV": 1.94, "dimensions_of_bonding": 3, "is_polar": false, "nearest_neighbours_Å": {"I–O": 1.89, "In–O": 2.16, "Cd–O": 2.33}, "neighbours": {"Cd": "6 O at 2.33 Å [CdO₆ octahedron, angles 87 to 93°]", "In": "6 O at 2.16 Å [InO₆ octahedron, angles 74 to 98°]", "I": "6 O at 1.89 Å [IO₆ octahedron]", "O": "1 I at 1.89 Å, 1 In at 2.16 Å and 1 Cd at 2.33 Å"}, "shortest_distances_of_other_pairs_Å": {"Cd–In": 3.89}, "lowest_mixture_of_other_formulas": [{"formula": "Cd(IO3)2", "space_group": "P2_12_12_1", "share_of_atoms": 0.375, "formation_energy_eV_per_atom": -0.593, "structure_is_from": "the Materials Project"}, {"formula": "In2O3", "space_group": "Ia-3", "share_of_atoms": 0.278, "formation_energy_eV_per_atom": -1.851, "structure_is_from": "the Materials Project"}, {"formula": "Cd5I2O12", "space_group": "P2_1", "share_of_atoms": 0.264, "formation_energy_eV_per_atom": -0.886, "structure_is_by_analogy": true}, {"formula": "O2", "space_group": "C2/m", "share_of_atoms": 0.083, "formation_energy_eV_per_atom": -0.028, "structure_is_from": "the Materials Project"}], "energy_above_that_mixture_meV_per_atom": -16}, "notes_on_the_results": {"notes": ["Through its 6 O, Cd shares corners with 6 In and 6 I. Through its 6 O, In shares edges with 3 I, and corners with 6 Cd. Through its 6 O, I shares edges with 3 In, and corners with 6 Cd.", "The formation energy is relative to hcp Cd, tetragonal In, solid I₂ and O₂ molecules.", "The relaxed crystal is itself among the listed phases, one from Alexandria.", "No moments survive from a start with parallel spins.", "The band gap is indirect, from M to Γ. The least direct gap lies at Γ."]}, "run_times": {"relaxation_and_ground_state": ["The learned potential PET-MAD, first guess at the structure, which DFT may not use (18 atoms): 9 s on 4 vCPUs (AMD EPYC).", "Our DFT code, r²SCAN single point, 3 runs (18 atoms): from 8 s (48 k-points) to 19 s (196 k-points) on 4 vCPUs (Intel Xeon), summing to 46 s.", "Our DFT code, r²SCAN relaxation (18 atoms, 48 k-points, 6 steps): 14 s on 4 vCPUs (Intel Xeon).", "Our DFT code, r²SCAN single point with band energies (18 atoms, 48 k-points, bands at 52 k-points): 4 s on 16 vCPUs (AMD EPYC).", "Our DFT code, r²SCAN single point with band energies (18 atoms, 48 k-points, bands at 9 k-points): 12 s on 4 vCPUs (Intel Xeon).", "Our DFT code, r²SCAN+SOC single point with band energies (18 atoms, 48 k-points, bands at 9 k-points): 15 s on 16 vCPUs (Intel Xeon).", "Together these used 10 vCPU-minutes."]}}